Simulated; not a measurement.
{"formula": "HfO2", "space_group": "Pca2_1", "property": "point defect", "of": {"defect": "Pb on Hf's site"}, "method": {"name": "DD-RSH-CAM supercell at one k-point, with the atoms relaxed from where r²SCAN left them after a search in PBEsol, and corrected for its size, with r²SCAN's changes of energy in a larger supercell of 192 atoms", "program": "VASP 6.6.1, with our DFT code for the band gap and the permittivities, and pydefect 0.10.1 for the correction", "known_error": "This sort of defect wasn't checked systematically, but donors' levels deeper than 0.1 eV were 0.4 eV from measured ones on average, and anion vacancies' 0.2 eV; those tests had no larger supercell and no relaxation in the hybrid. This method failed a later check on impurities of many sorts, though it would have passed without the cases in Ge. It missed 6 of 24 measured levels, and we allowed at most a fifth. With each missed one put at a band edge, it was off by 19% of the gap on average, and a guess of mid-gap by 28%. That leaves out 82 more, which it hadn't settled or hadn't been run for. Of the 17 in hosts other than Ge it missed 3, and was off by 14%, against that guess's 25%."}, "notes": ["Charges from +2 to −2 were calculated, in a supercell of 96 atoms whose images lie 10.5 Å apart. There, at one mean-value k-point, away from Γ, VASP relaxed 45 defect structures with PBEsol, and then, with r²SCAN, the best at each charge that the defect held. A relaxation stops, often at its first step in the second functional, once it is predicted to gain under 4 meV more in the first or 8 meV in the second, and that gain is counted. One that runs out of steps may have up to 50 meV left. The size correction (after Kumagai and Oba) uses a static permittivity of 19 to 24 by axis.", "VASP then relaxed the perfect cell and six of the defect's structures in DD-RSH-CAM, on the same lattice. The perfect cell's atoms moved by up to 0.05 Å, which gained 0.15 eV, and the defect's structures were given the same moves beforehand. The valence-band top is the perfect cell's highest level, moved by r²SCAN's step from its k-point to the true top. The gap of 7.19 eV is DD-RSH-CAM's by our DFT code on r²SCAN's structure, plus the 0.07 eV by which relaxing widened it at the cell's k-point. These values leave out spin–orbit coupling, which narrows the ground state's gap by 0.05 eV. DD-RSH-CAM's share of exact exchange falls from 100% at short range to 21% at long range, which is the inverse of the crystal's electronic permittivity, and is half way between at 0.3 Å. Where a band edge is made of d levels whose shell isn't full, DD-RSH-CAM's gap can be far too wide: by 1 to 3 eV in the monoxides from MnO to NiO (Liu et al., 2020, J. Phys.: Condens. Matter 32, 015502). In our tests it is 0.7 eV too wide in TiO₂, whose shell is empty, and in LiCoO₂, whose cobalt has no moment, it is 6.5 eV where HSE06 gives 4.2.", "Spin–orbit coupling is left out, and could move a level in the 6p shell of Pb by half an eV or more, though hardly one in its 6s shell.", "An electron that might trap itself beside it wasn't sought. This Pb has no valence electron left to give once the defect's charge is 0, so at +2 the further holes are on the host's atoms. Only the nearest neighbours are listed, so longer bonds may be left out.", "The remaining notes are on the crystal's structure and ground state.", "The gap in r²SCAN is typically 20 to 30% too narrow, by our tests."], "caution": "Some of these results are doubtful; see the notes after them.", "values": {"host_band_gap_eV": 7.19, "stable_charges": null, "transition_levels": [{"charges": "+2/+1", "above_valence_band_eV": null, "below_conduction_band_eV": null}, {"charges": "+1/0", "above_valence_band_eV": null, "below_conduction_band_eV": null}, {"charges": "0/-2", "above_valence_band_eV": 3.68, "below_conduction_band_eV": 3.5}]}, "structure": {"cell": {"a": 5.247, "b": 5.031, "c": 5.06}, "sites": [["Hf", "4a", 0.0325, 0.233, 0], ["O", "4a", 0.133, 0.43, 0.3602], ["O", "4a", 0.2321, 0.9611, 0.7499]], "relaxed_in": "r²SCAN", "starting_structure": "a calculated one from the Materials Project"}, "ground_state": {"method": "r²SCAN", "program": "our DFT code", "energy_above_hull_meV_per_atom": 20, "magnetic_order": "none"}, "notes_on_the_results": {"notes": ["The study in r²SCAN has these doubts. A hole traps itself beside it by 0.57 eV, and in the perfect crystal by 0.57 eV, so the defect hardly binds it, and the energy and levels at a charge of +1 aren't counted. The hybrid started only from its structures, so a level beside a charge of +1 isn't settled here either.", "With r²SCAN, VASP also relaxed the states that are stable or nearly so in a larger supercell, of 192 atoms whose images lie 14.3 Å apart, and corrected them likewise. That changed their energies by +0.02 eV at +2, +0.03 eV at +1, −0.01 eV at 0, −0.03 eV at −1 and −0.09 eV at −2. DD-RSH-CAM wasn't run in that cell, and its energies at those charges are given the same changes.", "As the Fermi level rises through the gap, the defect's charge seems to go from +2 to +1, then 0, then −2. (+2/+1) isn't settled, and came out 1.09 eV above the valence-band top and 6.10 eV below the conduction-band bottom. (+1/0) isn't settled, and came out 1.21 eV above the valence-band top and 5.97 eV below the conduction-band bottom. (0/−2) lies 3.68 eV above the valence-band top and 3.50 eV below the conduction-band bottom. It takes more than one electron at once (negative U), and there the charge −1 lies 0.17 eV higher.", "Counting from the valence-band top, the study from r²SCAN's energies, in HSE06's gap of 6.1 eV, has (+1/0) at 0.57 eV; (0/−2) at 2.98 eV. That puts (+1/0) 5.51 eV and (0/−2) 3.10 eV below HSE06's conduction-band bottom. That study's energy at a charge of +1 isn't plain r²SCAN's, whose self-interaction tends to spread a carrier. The trapped hole's energy is taken from its orbital, as calculated in the same structure without that carrier. Not all of that study's levels are settled.", "At a charge of 0, it has 7 O at 2.07 to 2.45 Å, where Hf had 7 O at 2.03 to 2.29 Å. At a charge of +1, with one unpaired electron and 73% of the atoms' spin on one O, it has 7 O at 2.08 to 2.44 Å, where Hf had 7 O at 2.03 to 2.29 Å. At a charge of −2, it has 7 O at 2.25 to 2.57 Å, where Hf had 7 O at 2.03 to 2.29 Å. At a charge of +2, it has 6 O at 2.03 to 2.26 Å, where Hf had 7 O at 2.03 to 2.29 Å (of which 1 O is now 2.55 Å away), and lies 0.3 Å off the site, and one O atom has moved 1.1 Å off its site, and two O have formed a bond of 1.45 Å.", "The defect's own relaxation in DD-RSH-CAM gained 0.11 eV at +2, 0.07 eV at +1, 0.02 eV at 0, 0.02 eV at −1 and 0.04 eV at −2. With self-interaction taken out, the study in r²SCAN traps a hole 0.57 eV from the valence-band top, at a charge of +1. Methods can differ by half an eV or more on such a carrier, even on one structure.", "The following capture's numbers are only for information, and aren't settled, since one of its two states isn't counted as stable. At a charge of −1 the defect can capture an electron from the conduction-band bottom, which frees 3.67 eV. The atoms then move, by 1.8 amu^½ Å in mass-weighted distance, and give 1.17 eV to phonons, so the emission peaks at 2.51 eV. Of that relaxation, 0.33 eV is the correction for the cell's size, mostly for the ions' polarisation beyond it. The motion and its forces are only those within the cell. By the forces that set off that motion, the phonons' mean energy is 71 meV, and so the Huang–Rhys factor is 16. That makes the band 0.68 eV wide at half its height in the cold, and 0.72 eV at 300 K. The two states' parabolas cross 1.3 eV up, which is the classical barrier to capture without light. Any error in DD-RSH-CAM's gap passes into these energies. This capture is at the level (−1/−2), 3.51 eV above the valence-band top and 3.67 eV below the conduction-band bottom. That isn't among the levels above, since the state at a charge of −1 misses being stable by 0.17 eV where it comes nearest. In that state, with one unpaired electron and 54% of the atoms' spin on one Pb and one O, it has 7 O at 2.16 to 2.53 Å, where Hf had 7 O at 2.03 to 2.29 Å.", "This defect has no settled list of stable charges in HSE06 or DD-RSH-CAM, so the functionals aren't compared on those, or on whether it has donor or acceptor levels. The one level that can be compared is (0/−2): r²SCAN, HSE06 and DD-RSH-CAM put it 49%, 50% and 51% of the way up their gaps, and differ by 2% of the gap. Levels that aren't settled in HSE06 or DD-RSH-CAM are left out of this comparison, and the functionals may differ more on those. These results aren't independent: each hybrid starts from r²SCAN's structures and spins and tries no other charge, and r²SCAN takes HSE06's band edges.", "Across a series of dopants on Hf's site in this crystal, r²SCAN, HSE06 and DD-RSH-CAM mostly agree on the trend of the levels that all three give as values. Among 10 dopants, 29 pairs of those levels have the same charges and lie at least 5% of the gap apart in some functional, and all three put 26 of these pairs in the same order. That leaves out any level that one of them doesn't settle, on which they may agree less. On whether a dopant can turn positive, negative, both or neither anywhere in the gap, they agree for 10 of the 10 whose stable charges all three give.", "The remaining notes are on the crystal's structure and ground state.", "The crystal lies 20 meV per atom above another structure of this formula, a measured one (COD 1528988) in space group P2_1/c."]}, "run_times": {"this_property": ["Our DFT code, r²SCAN DFPT permittivity and Born charges with their ground state (12 atoms, 96 k-points, further k-points of its own for the field's response): 10 s on 16 vCPUs (AMD EPYC).", "Our DFT code, RPA@r²SCAN dielectric matrix at one q-point with its ground state (12 atoms, 4 k-points, 1,199 empty bands, 150 eV screening cutoff): 20 s on 16 vCPUs (AMD EPYC).", "Our DFT code, DD-RSH-CAM single point (12 atoms, 36 k-points): 30 s on 16 vCPUs (AMD EPYC).", "Our DFT code, DD-RSH-CAM's screened stand-in single point with band energies (12 atoms, 36 k-points, bands at 10 k-points): 87 s on 16 vCPUs (AMD EPYC).", "Our DFT code, r²SCAN single point (12 atoms, 96 k-points): 13 s on 4 vCPUs (AMD EPYC).", "Our DFT code, HSE06 single point with band energies (12 atoms, 36 k-points, bands at 10 k-points): 60 s on 16 vCPUs (AMD EPYC).", "Our DFT code, r²SCAN single point with band energies (12 atoms, 128 k-points, bands at 4 k-points): 17 s on 4 vCPUs (AMD EPYC).", "Our DFT code, r²SCAN DFPT Γ-point phonons, permittivity and Born charges with their ground state (12 atoms, 96 k-points, further k-points of its own for the field's response): 32 s on 16 vCPUs (AMD EPYC).", "pydefect, finite-size charge corrections, 63 runs: 2 to 5 s each on 4 vCPUs, summing to 2.3 min.", "Its runs, timed or not, include those on the perfect crystal, and the semilocal search for the defect's structures."]}}